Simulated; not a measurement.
{"formula": "KNaLaNbO5", "space_group": "P4/nmm", "property": "point defect", "of": {"defect": "O vacancy", "site": ["O", "8j", 0.0216, 0.0216, 0.6762]}, "method": {"name": "HSE06 supercell at one k-point, with the atoms held where r²SCAN left them after a search in PBEsol, and corrected for its size", "program": "VASP 6.6.1, with our DFT code for the band gap and the permittivities, and pydefect 0.10.1 for the correction", "known_error": "Seven anion vacancies' levels were 0.5 eV from measured ones on average."}, "notes": ["In such a compound of Nb, HSE06's gap may be too wide as well as too narrow, and the levels' depths err with it.", "The remaining notes are on the crystal's structure and ground state.", "In a wide-gap oxide of Ti, V, Nb, Ta, Mo or W, the gap in r²SCAN is typically 0 to 15% below the measured edge of absorption, by our tests."], "caution": "Some of these results are doubtful; see the notes after them.", "structure": {"origin_choice": 2, "cell": {"a": 5.796, "c": 8.271}, "sites": [["K", "2a", 0.75, 0.25, 0], ["Na", "2c", 0.25, 0.25, 0.2413], ["La", "2b", 0.75, 0.25, 0.5], ["Nb", "2c", 0.25, 0.25, 0.747], ["O", "2c", 0.25, 0.25, 0.9686], ["O", "8j", 0.0216, 0.0216, 0.6762]], "relaxed_in": "r²SCAN", "starting_structure": "a measured one from the Crystallography Open Database"}, "values": {"host_band_gap_eV": 5.07, "stable_charges": [2, 1, 0], "further_charges_may_be_stable": true, "transition_levels": [{"charges": "+2/+1", "above_valence_band_eV": 3.61, "below_conduction_band_eV": 1.46}, {"charges": "+1/0", "above_valence_band_eV": 3.95, "below_conduction_band_eV": 1.12}]}, "ground_state": {"method": "r²SCAN", "program": "our DFT code", "energy_above_hull_meV_per_atom": 0, "magnetic_order": "none"}, "notes_on_the_results": {"notes": ["Charges from +2 to 0 were calculated, in a supercell of 72 atoms whose images lie 11.6 Å apart. There, at one mean-value k-point, away from Γ, VASP relaxed eight defect structures with PBEsol, and then, with r²SCAN, the best at each charge that the defect held. A relaxation stops, often at its first step in the second functional, once it is predicted to gain under 4 meV more in the first or 8 meV in the second, and that gain is counted. One that runs out of steps may have up to 50 meV left. The size correction (after Kumagai and Oba) uses a static permittivity of 13.7 to 13.9 by axis. Of two sites it is on the one that is lowest at a charge of +2, by 3.92 eV in PBEsol. Its other charges were started only there, and on another site its levels may differ.", "VASP then ran HSE06 on three of the defect's structures and on the perfect cell, with the atoms held. Those are the states that were stable in r²SCAN or might become so, and the hybrid hasn't tested any other charge. The valence-band top is the perfect cell's highest level, moved by r²SCAN's step from its k-point to the true top, and the gap of 5.1 eV is HSE06's by our DFT code.", "As the Fermi level rises through the gap, the defect's charge goes from +2 to +1, then 0. (+2/+1) lies 3.61 eV above the valence-band top and 1.46 eV below the conduction-band bottom. (+1/0) lies 3.95 eV above the valence-band top and 1.12 eV below the conduction-band bottom. No negative state was found to be stable in the gap.", "Counting from the valence-band top, the study from r²SCAN's energies, in the same gap, has (+2/+1) at 3.46 eV; (+1/0) at 3.91 eV.", "At a charge of +2, its nearest Nb (at first 1.96 Å away) moves about 0.3 Å outwards, and its nearest Na (at first 2.33 Å away) moves about 0.15 Å outwards. At a charge of +1, with one unpaired electron and 66% of the atoms' spin on one Nb, its nearest Nb (at first 1.96 Å away) moves about 0.15 Å outwards, and its nearest Na (at first 2.33 Å away) moves about 0.1 Å outwards. At a charge of 0, its nearest Nb (at first 1.96 Å away) moves about 0.05 Å outwards, and its nearest Na (at first 2.33 Å away) moves about 0.05 Å outwards.", "Much of the conduction-band bottom lies on La, whose 4f levels r²SCAN misplaces, so the defect's levels are less sure than usual. No run was made at a negative charge, since the search stops where PBEsol shows no level of the defect's own for more electrons, so such a state isn't ruled out."]}, "run_times": {"this_property": ["Our DFT code, r²SCAN single point (18 atoms, 36 k-points): 7 s on 4 vCPUs (Intel Xeon 6975P-C).", "Our DFT code, HSE06 single point (18 atoms, 32 k-points): 42 s on 16 vCPUs (AMD EPYC).", "Our DFT code, r²SCAN single point with band energies (18 atoms, 64 k-points, bands at 4 k-points): 12 s on 4 vCPUs (AMD EPYC).", "Our DFT code, r²SCAN DFPT Γ-point phonons, permittivity and Born charges with their ground state (18 atoms, 36 k-points, further k-points of its own for the field's response): 37 s on 16 vCPUs (AMD EPYC).", "pydefect, finite-size charge corrections, 9 runs: 2 to 4 s each on 4 vCPUs, summing to 21 s.", "Its runs, timed or not, include those on the perfect crystal, and the semilocal search for the defect's structures."]}}